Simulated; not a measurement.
{"formula": "LaTe", "space_group": "Fm-3m", "property": "the elastic constants, and the bulk, shear and Young's moduli, in a hybrid", "method": {"name": "small strains in a hybrid, starting from the crystal as relaxed in HSEsol", "program": "dft", "run_in": "HSEsol", "as_run": ["The DFT code strained the relaxed crystal in HSEsol. Its stresses are corrected for a coarse k-mesh by runs of r²SCAN. r²SCAN has next to no gap there, so that correction is rough."], "in_general": "The crystal is strained slightly along each independent direction, in the hybrid that relaxed it and its own magnetic order. Each cell's atoms are relaxed on a coarse k-mesh, and r²SCAN's change of stress on a fine one corrects for that, except in a magnetic or correlated insulator, or where a strain nearly closes r²SCAN's gap. The moduli are Hill's means at 0 K. The DFT code relaxes the crystal and each strained cell's atoms, and gives the stresses. Our own scripts combine them and fit the constants.", "caveats": ["Those differ slightly, which adds to the error of any difference between the runs, and can by itself fail a check."]}, "caution": "Some of these results are doubtful; see the notes after them.", "values": {"bulk_modulus_in_GPa": 65, "shear_modulus_in_GPa": 24, "Young's_modulus_in_GPa": 65}, "structure": {"cell": {"a": 6.396}, "sites": [["La", "4a", 0, 0, 0], ["Te", "4b", 0.5, 0.5, 0.5]], "relaxed_in": "HSEsol", "starting_structure": "a measured one from the Crystallography Open Database"}, "notes_on_the_results": {"notes": ["The DFT code strained the relaxed crystal in HSEsol. Its stresses are corrected for a coarse k-mesh by runs of r²SCAN. r²SCAN has next to no gap there, so that correction is rough.", "Elastic constants in GPa (atoms relaxed under strains of about 2%): C₁₁ = 168, C₁₂ = 14.2, C₄₄ = 8.3.", "A polycrystal, by Hill's mean: bulk modulus 65.3 GPa, shear modulus 24.3 GPa, Young's modulus 65.0 GPa, Poisson's ratio 0.33. The crystal is so anisotropic that the mean is only a rough guide, since Reuss's and Voigt's bounds put the shear modulus between 13.0 and 35.7 GPa.", "With 1,000 k-points on the coarse mesh in place of 729, the bulk and shear moduli are 65.3 and 23.5 GPa, and single strains' stiffnesses move by up to 7%.", "Held at the hybrid's lattice and not its own, and with its atoms relaxed, r²SCAN gives a bulk modulus of 70.9 GPa and a shear modulus of 25.4 GPa."], "on_the_method": {"caveats": ["With 1,000 k-points on the coarse mesh in place of 729, the bulk and shear moduli are 65.3 and 23.5 GPa, and single strains' stiffnesses move by up to 7%."]}}, "run_times": {"this_calculation": ["r²SCAN relaxation in a fixed cell for the elastic constants (2 atoms, 18×18×18 k-mesh, 1 step): 7 s on 4 vCPUs (Intel Xeon).", "r²SCAN relaxation in a fixed cell for the elastic constants, 2 runs (2 atoms, 18×18×18 k-mesh, 1 step): 10 to 14 s each on 16 vCPUs (AMD EPYC).", "HSEsol relaxation in a fixed cell for the elastic constants, 2 runs (2 atoms, 9×9×9 k-mesh, 1 step): 44 to 45 s each on 16 vCPUs (AMD EPYC).", "r²SCAN single point for the elastic constants, 4 runs (2 atoms): from 5 s (9×9×9 k-mesh) to 6 s (10×10×10 k-mesh) on 4 vCPUs (Intel Xeon), summing to 22 s.", "r²SCAN single point for the elastic constants, 2 runs (2 atoms, 18×18×18 k-mesh): 18 s each on 4 vCPUs (Intel Xeon).", "HSEsol single point for the elastic constants, 2 runs (2 atoms, 10×10×10 k-mesh): 59 to 75 s each on 16 vCPUs (AMD EPYC).", "Together these used 70 vCPU-minutes."]}}